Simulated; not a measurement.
{"formula": "Tl2Ti(IO3)6", "space_group": "R-3", "property": "refractive index and optical absorption", "method": {"name": "r²SCAN by independent particles, moved to HSE06's gap, without excitons, local fields, phonons or spin–orbit coupling", "program": "dft", "known_error": "In our tests on 54 crystals with direct gaps over 1.2 eV, it missed the refractive index measured below the gap by 3% on average, while Abbe numbers were about a quarter too high, and absorption near the edge was often only half the measured."}, "notes": ["If p, d or f levels of Tl and I form a band edge, spin–orbit coupling mixes them, which can brighten a weak or forbidden transition, though not one that parity forbids.", "The onsets share the error of HSE06's gap. In our tests on 25 oxides of early transition metals to which it gave 2 to 4 eV, HSE06 missed the measured gap, mostly an edge of absorption, by 0.4 eV on average, and was usually too wide.", "In our tests on five halides of Tl or Pb, HSE06's gap with the coupling was 0.4 to 1.0 eV narrower than the measured one.", "Coordinates of k are in the reciprocal axes of the conventional cell.", "The remaining notes are on the crystal's structure and ground state.", "The gap in r²SCAN is typically 20 to 30% too narrow, by our tests."], "structure": {"cell": {"a": 11.468, "c": 11.441}, "sites": [["Tl", "6c", 0, 0, 0.3317], ["Ti", "3a", 0, 0, 0], ["I", "18f", 0.019, 0.4035, 0.7765], ["O", "18f", 0.0449, 0.5728, 0.361], ["O", "18f", 0.0571, 0.1542, 0.104], ["O", "18f", 0.0626, 0.5402, 0.1221]], "relaxed_in": "r²SCAN", "starting_structure": "a measured one from the Crystallography Open Database"}, "values": {"refractive_index_at_long_wavelengths": 2.12, "electronic_permittivity": 4.5, "refractive_index_at_589_nm": 2.2, "refractive_index_at_589_nm_by_polarisation": {"across c": 2.18, "along c": 2.24}, "birefringence_at_long_wavelengths": 0.057, "birefringence_at_589_nm": 0.053, "abbe_number": 19, "onset_of_direct_absorption_at_1_per_μm_eV": 3.79, "onset_above_band_gap_eV": 0.04, "onset_of_direct_absorption_at_10_per_μm_eV": 3.96, "direct_absorption_at_589_nm_per_μm": 0, "efficiency_of_an_ideal_solar_cell_0.5_μm_thick_by_direct_absorption_percent": 0.3}, "ground_state": {"method": "r²SCAN", "program": "dft", "energy_above_hull_meV_per_atom": 0, "magnetic_order": "none"}, "notes_on_the_results": {"notes": ["Every transition is moved up by 0.84 eV, which makes the least direct gap 3.74 eV, as in HSE06. That is also its band gap.", "The transition across r²SCAN's least direct gap, at the zone-boundary point k = (0.5, 0.5, 0), is weak: its Kane energy 2|p|²/m is 0.11 eV, as a mean over polarisations (0.12 across c and 0.09 along c). The first transition at that point whose mean Kane energy is 1 eV or more lies 1.23 eV higher.", "The polarisations' onsets lie close together: their spread, from where one reaches 1 per μm to where all do, is 0.01 eV.", "Up to 11 eV, the mean ε₂, smoothed by 0.1 eV, has peaks of 5.9 at 6.4 eV and 5.9 at 7.3 eV."]}, "run_times": {"this_property": ["HSE06 single point with band energies (27 atoms, 3×3×3 k-mesh, bands at 3 k-points): 44 s on 16 vCPUs (AMD EPYC).", "r²SCAN single point with independent-particle optics (27 atoms, 54 k-points, 218 bands, k·p interpolation between the k-points): 1.9 min on 4 vCPUs (AMD EPYC).", "r²SCAN single point with independent-particle optics (27 atoms, 54 k-points, 1 k-point for the optics, 50 empty bands): 43 s on 4 vCPUs (AMD EPYC).", "Together these used 22 vCPU-minutes."]}}